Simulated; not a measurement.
{"formula": "KCuPO4·H2O", "space_group": "P2_1/c", "property": "orbital make-up of the electronic states", "method": {"name": "r²SCAN+U (U = 3 eV on Cu), with Löwdin's projections of the states", "program": "our DFT code", "known_error": "In our tests on eleven compounds of Cr to Ni, VASP's U, which acts on other orbitals than our DFT code's, gave the d states 1 to 9 points more of the valence edge, in one made the lowest empty state another band's, and moved the d states' centre up by up to 0.4 eV and the anion's p down by up to 0.6 in the five where those were compared, while another choice of orbitals often changes a share by 10 to 60% of itself."}, "notes": ["Our DFT code projects the states on free atoms' orbitals, made orthogonal by Löwdin's method, and our own script averages over energy, so counts and shares are approximate.", "A shell's centre is the mean energy of the middle 80% of its filled states, over all its element's atoms, and its marks are the means around their 10% and 90% points. Its count includes its share of the bonds, so a formally empty shell has one too.", "What a shell has below the lowest energy that is counted, as in the 2s bands of N, O and F, is left out, so its count can be short.", "Energies are from the valence-band top, and states are counted down to −12 eV, or −17 for K 3p. A shell may have gaps between its marks, so its centre is a mean and needn't be a level. Weight in a distant band can pull a mark far out, and the centre too.", "The U lowers the filled states of the shell that it acts on and raises the empty ones, so these figures depend on its size.", "The shares of the highest filled and the lowest empty state are means over any states that are degenerate with them. Those within 0.3 eV can differ, since a flatter band nearby can outweigh that state.", "The rest of the states lies in shells that aren't named, such as most elements' outer s, or in no orbital, as between the atoms. Most metals' empty p shells aren't projected on, so their neighbours' counts and shares take in part of that weight.", "The remaining notes are on the crystal's structure and ground state.", "In our tests on ten oxides and oxychlorides of divalent Cu, the gap in r²SCAN with a U missed measured ones by 0.4 eV on average, and was from 1.0 too narrow to 0.4 too wide.", "r²SCAN+U can choose the wrong magnetic order, or give one to a crystal that really has none."], "caution": "The crystal's structure or ground state is in some doubt; see the notes after the results.", "structure": {"cell": {"a": 10.51, "b": 6.793, "c": 6.693, "beta": 93.4}, "sites": [["K", "4e", 0.182, 0.0766, 0.4565], ["Cu", "4e", 0.4933, 0.2045, 0.721], ["H", "4e", 0.0884, 0.6202, 0.3362], ["H", "4e", 0.1015, 0.7205, 0.6685], ["P", "4e", 0.323, 0.5316, 0.4968], ["O", "4e", 0.0481, 0.6711, 0.2115], ["O", "4e", 0.1868, 0.5299, 0.5569], ["O", "4e", 0.3367, 0.1165, 0.8244], ["O", "4e", 0.3671, 0.7417, 0.4441], ["O", "4e", 0.417, 0.0348, 0.1788]], "relaxed_in": "r²SCAN+U (U = 3 eV on Cu)", "starting_structure": "a measured one from the Crystallography Open Database"}, "values": {"filled_shells": {"K 3p": {"electrons_per_atom": 6.0, "centre_eV": -11.11, "lower_mark_eV": -11.2, "upper_mark_eV": -11.0}, "Cu 3d": {"electrons_per_atom": 9.2, "centre_eV": -3.31, "lower_mark_eV": -5.6, "upper_mark_eV": -1.6}, "H 1s": {"electrons_per_atom": 0.4, "centre_eV": -6.5, "lower_mark_eV": -7.4, "upper_mark_eV": -3.6}, "P 3p": {"electrons_per_atom": 1.1, "centre_eV": -5.06, "lower_mark_eV": -6.7, "upper_mark_eV": -2.3}, "O 2p": {"electrons_per_atom": 5.1, "centre_eV": -2.95, "lower_mark_eV": -6.7, "upper_mark_eV": -0.6}}, "shares_within_0.3_eV_of_the_valence_band_top_percent": {"O 2p": 81, "Cu 3d": 16, "the rest": 3}, "shares_within_0.3_eV_of_the_conduction_band_bottom_percent": {"Cu 3d": 66, "O 2p": 28, "P 3p": 1, "the rest": 5}, "shares_of_the_highest_filled_state_percent": {"O 2p": 83, "Cu 3d": 14, "the rest": 2}, "shares_of_the_lowest_empty_state_percent": {"Cu 3d": 68, "O 2p": 26, "P 3p": 1, "the rest": 6}}, "ground_state": {"method": "r²SCAN+U", "program": "our DFT code", "energy_above_hull_meV_per_atom": 0, "magnetic_order": "antiferromagnetic"}, "notes_on_the_results": {"notes": ["The highest energy at which K 3p holds most of the states is −11.04 eV, and the next band begins 2.55 eV above that.", "The remaining notes are on the crystal's structure and ground state.", "The electrons with a U may settle in several states, and this is the lowest that a search found in this cell."]}, "run_times": {"this_property": ["Our DFT code, r²SCAN+U single point with density of states (40 atoms, 48 k-points, 432-point k-mesh for the density of states, spin-polarised): 10 min on 16 vCPUs (AMD EPYC)."]}}